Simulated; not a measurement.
{"formula": "In2Te", "space_group": "P-3m1", "property": "phonon-limited electrical resistivity", "method": {"name": "Harmonic phonons and their coupling to the electrons by linear response in PBEsol, with spin–orbit coupling, and then the Boltzmann equation, whose result our own script scales to the converged plasma energy", "program": "dft", "known_error": "In our tests on 16 heavy metals it gave 0.6 to 1.3 times the measured resistivities, and typically 0.85 times."}, "notes": ["The mesh of phonons stands for a supercell 13 Å wide. The electrons' smearing of 0.4 eV, with which the phonons were calculated, can hide a weak charge-density wave. For the sums over the Fermi surface, the phonons and their coupling were interpolated onto a much denser mesh.", "The resistivity that is given without an axis is the inverse of the conductivity's mean over directions, the mean free path is a mean too, and the plasma energy a root mean square.", "In our tests on 19 superconductors, which were without spin–orbit coupling, λ in PBEsol missed the value inferred from experiment by a factor of 1.4 on average.", "It's in PBEsol since we don't run r²SCAN's linear response with spin–orbit coupling."], "caution": "Some of these results are doubtful; see the notes after them.", "values": {"resistivity_300K_microohm_cm": 27, "resistivity_by_axis_300K_microohm_cm": {"a": 30, "c": 23}, "resistivity_rise_300K_percent_per_K": 0.34, "resistivity_77K_microohm_cm": 6.2, "resistivity_of_8nm_wire_along_best_of_three_axes_300K_microohm_cm": 43, "current_weighted_mean_free_path_300K_nm": 7.6, "drude_lifetime_300K_fs": 7.0, "electronic_thermal_conductivity_by_wiedemann_franz_300K_W_per_m_K": 27, "plasma_energy_eV": 5.1, "plasma_energy_by_axis_eV": {"a": 4.8, "c": 5.6}, "root_mean_square_fermi_speed_1e6_m_per_s": 0.95, "states_of_both_spins_at_fermi_level_per_eV_per_atom": 0.33, "electron_phonon_coupling_lambda": 0.61, "transport_electron_phonon_coupling": 0.59, "phonon_energy_below_which_half_of_the_transport_coupling_lies_meV": 7.4, "phonon_energy_below_which_half_of_the_resistivity_at_77K_lies_meV": 6.6}, "structure": {"cell": {"a": 4.361, "c": 5.489}, "sites": [["In", "2d", "1/3", "2/3", 0.3312], ["Te", "1a", 0, 0, 0]], "relaxed_in": "r²SCAN+rVV10", "starting_structure": "a calculated one, made by putting other elements into a structure from the Materials Project or the Crystallography Open Database and relaxing it with the learned potential PET-OMat"}, "ground_state": {"method": "r²SCAN+rVV10", "program": "dft", "energy_above_hull_meV_per_atom": 24, "magnetic_order": "none"}, "notes_on_the_results": {"notes": ["The values aren't for the structure given, but for the one to which it relaxes again in PBEsol without dispersion forces or spin–orbit coupling, where its volume is 1.6% smaller.", "In μΩ cm, the resistivity is 1207 times the transport coupling, λ_tr, over the square of the plasma energy in eV, times 0.99 for how fully 300 K excites the phonons, and times 0.99 for the rest: the current favours the states that scatter least, and the bands change within kT of the Fermi level. The rise with temperature and the value at 77 K are by Ziman's formula, which at 77 K lay 10 to 80% above the full Boltzmann equation in our tests.", "The wire is a square one along c, the best of three directions at right angles, whose walls scatter every electron diffusely. Wires in other directions may differ: in our two tests on cubic metals, they gave up to 7% more in NiAl, and about twice as much in ReO₃.", "The mean free path isn't scaled to the converged plasma energy, and its convergence with the mesh for the Fermi surface wasn't checked. With an eighth of the points on the mesh for the Fermi surface, the resistivity comes out within 1%, and the wire's differs by under 1%. The full mesh's density of states is within 3% of the converged one. The phonons' own mesh wasn't refined. At q = (0.5, 0, 0) and q = (0.5, 0, 0.5) in the reciprocal axes of the cell that is given, where a distortion would double the primitive cell, the phonons are merely interpolated, so an instability there could be missed."]}, "run_times": {"this_property": ["PBEsol single point (3 atoms, 135 k-points): 5 s on 4 vCPUs (Intel Xeon).", "PBEsol relaxation, 2 runs (3 atoms): 9 s (525 k-points, 5 steps) and 28 s (2,250 k-points, 6 steps) on 4 vCPUs (Intel Xeon).", "PBEsol+SOC DFPT electron–phonon coupling with its ground state, Boltzmann resistivity and Eliashberg equations (3 atoms, 486 k-points, 18-point q-mesh, 9,216-point fine k- and q-mesh): 40 min on 60 vCPUs (Intel Xeon).", "Together these used 40 vCPU-hours."]}}